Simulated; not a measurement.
{"formula": "Cs2PtCl4", "space_group": "P4/mmm", "property": "dielectric response", "method": {"name": "r²SCAN perturbation theory for the field, and r²SCAN+rVV10 finite displacements for the vibrations, at 0 K", "program": "dft", "known_error": "In our tests against measurements, in r²SCAN, electronic permittivities under 5, in transition metals' compounds, were typically 10% off (4 crystals), and static ones under 20 were 4% off (85, mostly measured at room temperature)."}, "notes": ["The indices and the reflectance, at normal incidence, hold well below the gap and above the vibrations, and the polarisability is by Clausius and Mossotti's relation. A single permittivity is a mean over directions, and the single index and the reflectance follow from the mean electronic permittivity. The principal indices are listed lowest first, and the birefringence is their spread.", "Tensors have x along a and y in the plane of a and b, and a Born tensor is that of the atom at its site's listed position, with a row for each direction of the field.", "The listed frequencies are harmonic, at Γ and transverse, with each degenerate set given once. Stability away from Γ wasn't calculated.", "The values leave out spin–orbit coupling.", "The remaining notes are on the crystal's structure and ground state.", "In our tests on compounds of Rh, Ir, Pd, Pt or Au with oxygen or a halogen, the gap in r²SCAN+rVV10 was typically 30 to 50% narrower than HSE06's, which may itself be too wide.", "With spin–orbit coupling a gap in r²SCAN+rVV10 is usually too narrow, so it needn't be nearer the real one than the gap without."], "structure": {"cell": {"a": 7.274, "c": 4.703}, "sites": [["Cs", "2e", 0, 0.5, 0.5], ["Pt", "1a", 0, 0, 0], ["Cl", "4j", 0.2251, 0.2251, 0]], "relaxed_in": "r²SCAN+rVV10", "starting_structure": "a calculated one from the Materials Project"}, "values": {"static_permittivity": 4.48, "electronic_permittivity": 2.63, "ionic_permittivity": 1.84, "refractive_index": 1.62, "principal_refractive_indices": [1.561, 1.653, 1.653], "birefringence": 0.092, "reflectance_below_the_gap": 0.056, "electronic_polarisability_Å3_per_formula_unit": 20.9, "static_permittivity_tensor": [[4.73, 0, 0], [0, 4.73, 0], [0, 0, 3.97]], "electronic_permittivity_tensor": [[2.73, 0, 0], [0, 2.73, 0], [0, 0, 2.44]], "born_charges_e": [{"site": "Cs", "mean": 1.29, "tensor": [[0.75, 0, 0], [0, 1.63, 0], [0, 0, 1.49]]}, {"site": "Pt", "mean": 0.6, "tensor": [[1.12, 0, 0], [0, 1.12, 0], [0, 0, -0.44]]}, {"site": "Cl", "mean": -0.79, "tensor": [[-0.87, -0.31, 0], [-0.31, -0.87, 0], [0, 0, -0.63]]}], "infrared_active_frequencies_cm-1": [57, 65, 75, 161, 186, 306], "permittivity_that_each_adds": [0.42, 0.75, 0.39, 0.12, 0.05, 0.12], "other_optical_frequencies_cm-1": [66, 100, 108, 132, 191, 301, 324], "highest_polar_longitudinal_frequency_cm-1": 316}, "ground_state": {"method": "r²SCAN+rVV10", "program": "dft", "energy_above_hull_meV_per_atom": 45, "magnetic_order": "none"}, "notes_on_the_results": {"notes": ["Of the 1.84 that the ions add to the mean permittivity, 0.75 comes from the vibration at 65 cm⁻¹ (kinetic energy 82% Cs and 12% Pt), 0.42 from that at 57 cm⁻¹ (71% Cs and 21% Pt) and 0.39 from that at 75 cm⁻¹ (49% Cs and 48% Pt). The polar vibrations' mean frequency, weighted by what each adds and taken over inverse squares, is 69 cm⁻¹.", "The lowest optical vibration's kinetic energy is 71% Cs and 21% Pt, and the highest one's 100% Cl.", "The structure's symmetry forbids piezoelectricity.", "The remaining notes are on the crystal's structure and ground state.", "The crystal's relaxation began in space group Cmcm with 14 atoms in the primitive cell, and ended within 0.03 Å of the higher symmetry of space group P4/mmm."]}, "run_times": {"this_property": ["r²SCAN+rVV10 finite-difference Γ-point phonons with their ground state (7 atoms, 72 k-points): 13 s on 16 vCPUs (AMD EPYC).", "r²SCAN DFPT permittivity and Born charges with their ground state (7 atoms, 72 k-points, further k-points of its own for the field's response): 21 s on 4 vCPUs (AMD EPYC).", "Together these used 4.9 vCPU-minutes."]}}